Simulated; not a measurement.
{"formula": "NaSr2TeO6", "space_group": "P2_1/c", "property": "relaxed structure and formation energy", "method": {"name": "r²SCAN", "program": "dft", "known_error": "On oxides and halides in our tests, it missed measured formation enthalpies by 0.07 eV per atom and volumes by 1% on average. Its competing phases and elements may have used any of our builds. Put on one zero, their energies agreed within 0.13 meV per atom in nine of ten, but about one magnetic run in fifty ended in another state."}, "notes": ["A learned potential took the relaxation's first steps, and DFT finished it. No distortion of lower symmetry was looked for, except any that an order of spins or orbitals brings, so the crystal may be unstable against one.", "The values with spin–orbit coupling rest on a further run, with no atom moved and the spins started along c. All the others leave it out.", "The hull is built from a list of measured and predicted phases of these elements, in the same method. Most of those were relaxed by a learned potential and then loosely by DFT, which in a few left the potential's cell as it was.", "The states at the Fermi level are averaged over about 0.1 eV.", "A label such as O1 counts that element's sites, in the structure's order.", "The formation energy is relative to bcc Na, fcc Sr (ferromagnetic in r²SCAN, unlike the real metal; the moments lower that metal by about 8 meV per Sr atom), trigonal Te and O₂ molecules.", "Our list of phases has no other structure of this formula, so none was compared.", "Without a U, r²SCAN can turn an insulating oxide or halide with moments into a metal.", "r²SCAN can give a metal moments that are too large, or that the real one lacks, and can choose the wrong order."], "caution": "Some of these results are doubtful; see the notes after them.", "structure": {"cell": {"a": 5.763, "b": 5.954, "c": 9.9, "beta": 124.64}, "sites": [["Na", "2a", 0, 0, 0], ["Sr", "4e", 0.2319, 0.0507, 0.7462], ["Te", "2d", 0.5, 0, 0.5], ["O", "4e", 0.1955, 0.1841, 0.4627], ["O", "4e", 0.2708, 0.7368, 0.4519], ["O", "4e", 0.3573, 0.0289, 0.2727]], "relaxed_in": "r²SCAN", "before_relaxation": {"source": "a calculated one from the Alexandria database", "space_group": "P2_1/c", "cell": {"a": 5.849, "b": 6.045, "c": 10.057, "beta": 124.69}, "sites": [["Na", "2a", 0, 0, 0], ["Sr", "4e", 0.2319, 0.0517, 0.7464], ["Te", "2d", 0.5, 0, 0.5], ["O", "4e", 0.1924, 0.1826, 0.4601], ["O", "4e", 0.2677, 0.7375, 0.4448], ["O", "4e", 0.3671, 0.0364, 0.2749]]}}, "values": {"formation_energy_eV_per_atom": -2.117, "energy_above_hull_meV_per_atom": 55, "cohesive_energy_eV_per_atom": 4.52, "band_gap_eV": 0.0, "states_at_fermi_level_per_eV_per_atom": 0.36, "unenhanced_sommerfeld_coefficient_mJ_per_K2_per_mol_of_atoms": 0.84, "density_g_per_cm3": 5.01, "volume_Å3_per_atom": 13.97, "magnetic_order": "ferromagnetic", "kind_of_order_is_decided_in_this_method": false, "net_moment_μB_per_formula_unit": 1.0, "formation_energy_with_spin_orbit_eV_per_atom": -2.11, "band_gap_with_spin_orbit_eV": 0.0, "states_at_fermi_level_with_spin_orbit_per_eV_per_atom": 0.36, "dimensions_of_bonding": 3, "is_polar": false, "nearest_neighbours_Å": {"Te–O": 1.91, "Na–O": 2.29, "Sr–O": 2.52}, "neighbours": {"Na": "6 O (2 at 2.29, 2 at 2.33 and 2 at 2.34 Å) [NaO₆ octahedron, angles 86 to 94°]", "Sr": "8 O at 2.52 to 2.94 Å [1 more O at 3.33 Å]", "Te": "6 O (2 at 1.91, 2 at 1.92 and 2 at 1.93 Å) [TeO₆ octahedron]", "O1": "1 Te at 1.92 Å, 1 Na at 2.33 Å and 3 Sr (1 at 2.55, 1 at 2.76 and 1 at 2.81 Å)", "O2": "1 Te at 1.93 Å, 1 Na at 2.34 Å and 3 Sr (1 at 2.57, 1 at 2.72 and 1 at 2.94 Å)", "O3": "1 Te at 1.91 Å, 1 Na at 2.29 Å and 2 Sr at 2.52 and 2.58 Å"}, "shortest_distances_of_other_pairs_Å": {"Na–Sr": 3.34}, "lowest_mixture_of_other_formulas": [{"formula": "Sr3TeO6", "space_group": "P-1", "share_of_atoms": 0.625, "formation_energy_eV_per_atom": -2.558, "structure_is_from": "the Materials Project"}, {"formula": "Na4TeO5", "space_group": "P-1", "share_of_atoms": 0.25, "formation_energy_eV_per_atom": -1.699, "structure_is_from": "the Materials Project"}, {"formula": "SrTeO4", "space_group": "Pbcn", "share_of_atoms": 0.075, "formation_energy_eV_per_atom": -1.962, "structure_is_from": "the Materials Project"}, {"formula": "O2", "space_group": "C2/m", "share_of_atoms": 0.05, "formation_energy_eV_per_atom": -0.028, "structure_is_from": "the Materials Project"}], "energy_above_that_mixture_meV_per_atom": 55}, "notes_on_the_results": {"notes": ["Through its 6 O, Na shares faces with 2 Sr, edges with 4 Sr, and corners with 2 Sr and 6 Te. Through its 8 O, Sr shares faces with 1 Na and 1 Te, edges with 2 Na, 4 Sr and 2 Te, and corners with 1 Na, 6 Sr and 1 Te. Through its 6 O, Te shares faces with 2 Sr, edges with 4 Sr, and corners with 6 Na and 2 Sr.", "The magnetic order is undecided, since the lowest states are too close to rank with confidence."]}, "run_times": {"relaxation_and_ground_state": ["The learned potential PET-MAD, first guess at the structure, which DFT may not use (20 atoms): 14 s on 4 vCPUs (AMD EPYC).", "r²SCAN single point, 2 runs (20 atoms): 16 s (96 k-points, light settings) and 28 s (36 k-points, spin-polarised) on 4 vCPUs (Intel Xeon).", "r²SCAN single point, 56 runs (spin-polarised): from 6 s (20 atoms, 96 k-points, light settings) to 96 s (40 atoms, 168 k-points) on 16 vCPUs, summing to 30 min.", "r²SCAN relaxation (20 atoms, 150 k-points, spin-polarised, 5 steps): 15 s on 16 vCPUs (AMD EPYC).", "r²SCAN single point with band energies, 2 runs (20 atoms, 336 k-points, spin-polarised): 17 s (bands at 20 k-points) and 79 s (bands at 256 k-points) on 16 vCPUs.", "r²SCAN single point with density of states (20 atoms, 64 k-points, 512-point k-mesh for the density of states, spin-polarised): 11 s on 16 vCPUs (AMD EPYC).", "r²SCAN+SOC single point with density of states (20 atoms, 64 k-points, 512-point k-mesh for the density of states): 50 s on 16 vCPUs (AMD EPYC).", "Together these used 8.9 vCPU-hours."]}}